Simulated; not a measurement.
{"property": "core-level binding energies and their shifts (XPS)", "surface": "bare Cu(111)", "species": "H2S (hydrogen sulfide), adsorbed whole. Its S is bonded to 1 Cu of the surface.", "structure_from": "r²SCAN+rVV10 in our DFT code relaxed it, after a search with a learned potential. It's the lowest structure found in which the adsorbate stays whole, and its reactions, which may lead lower, weren't searched for. In that functional it lies at -0.58 eV from the clean slab and the free adsorbate.", "series": ["Core levels after adsorption of the hydrides of Si, P, S and Cl on bare Cu(111), changing the element", "Core levels after adsorption of the hydrides of group 16 on bare Cu(111), changing the element", "Core levels after adsorption of H2S and the thiols, RSH, on bare Cu(111), changing the group R", "Core levels after adsorption of H2S on the close-packed faces of bare metals, changing the metal", "Core levels after adsorption of H2S on bare Cu, changing the face", "Core levels after adsorption of H2S on the metals, nitrides and oxides that meet in selective deposition, changing the surface"], "slab": "The slab was cut from the bulk crystal, with 4 atomic layers. The lowest 2 are held at the bulk's places. Here its cell has 64 Cu, S and 2 H in all, on 0.88 nm², which makes 1.14 of the added species per nm².", "definition": "A binding energy is the energy that takes one electron out of that atom's core shell, with the other electrons relaxed and the nuclei held, as in the main line of an X-ray photoelectron spectrum (XPS). It counts from the Fermi level. For a shift from a gas, the clean face's work function is added. A shift is this line less the other, so that a positive one is a higher binding energy. Its initial-state part is the change in the depth of the shell's Kohn–Sham level without a hole, and its final-state part is the rest, which is negative where the hole is better screened. Satellites, multiplets and vibrations are left out.", "method": "Plane-wave PAW DFT in VASP 6.6.1, in r²SCAN, RPBE and PBEsol, all on that one structure, with a cutoff of 450 eV, real-space projectors, Gaussian smearing of 0.15 eV, a shifted 4×4 mesh, and the Coulomb kernel cut off across the vacuum. The PAW files are Cu, S_GW and H. Each energy is the difference of two self-consistent total energies, with and without the hole (ΔSCF). The hole is spherical and has no spin, and the rest of the core is frozen. The runs have no spin. The electron goes to the Fermi level. Our own classical correction, for a charge and its mirror image with the calculated dipole, takes out the repulsion of the hole's periodic images. Charges are Bader's, from critic2, and count the hole's own. They're only a rough guide to a shift, since a hole makes its atom's basin swell, and the border between two atoms of one element moves easily. So a species' gain of Bader electrons overstates what the hole draws from the slab, most of all where its atom is bonded to the surface. A bond here is a distance within about 0.4 Å of the sum of two covalent radii.", "scale": "The calculation gives only differences, so each functional is made to match one measured line of each element, which no shift depends on: S 2p3/2 at 170.2 eV in H2S gas (as given by Jolly, 1980); Cu 2p3/2 at 932.7 eV from the Fermi level in copper (as given by the X-Ray Data Booklet).", "known_errors": "Our lab check was on faces of metals, clean and with atoms or small molecules. r²SCAN missed 19 measured shifts of the substrate's own top atoms by 0.07 eV on average, or 20% of their mean size (RPBE by 0.06 eV and PBEsol by 0.06 eV), and by 0.1 at most, and had the right sign in 15 of the 15 of 0.2 eV or more. It missed 34 binding energies by 0.20 eV on average, or 0.05% (RPBE by 0.26 eV and PBEsol by 0.27 eV), and by 0.7 at most. In a change of those from one species or surface to another it missed by 0.29 eV, or 23% of the changes' mean size. That met our own marks. On the molecules by which we chose the PAW files, r²SCAN's shifts differed on average from those of all-electron PySCF, whose whole core relaxes, by 0.29 eV for S (6%; 6 molecules; 0.05 eV in the final-state part alone) and 0.09 eV for Cu (16%; 3 molecules; 0.10 eV in the final-state part alone). In tests on Al, Cu or Ru, a line moved by 0.02 eV on average and 0.07 at most with the holes twice as far apart, at the same coverage (6 holes, in PBEsol); by 0.01 eV on average and 0.02 at most with a finer k-mesh (6 holes, in PBEsol); by 0.04 eV on average and 0.14 at most with a cutoff of 600 eV and exact projectors (6 holes, in r²SCAN). At the top of a tall species the holes' distance moved one by 0.11 eV. No thicker slab of a metal was tested. No shift of a surface species from a free molecule was checked against measurements, and such a one also has the error of the face's vacuum level. The lines are for this coverage, and include the field of the species in the other cells. In three PBEsol tests outside metals, a quarter of the coverage moved a line by 0.14 to 0.37 eV, or 14 to 27% of the species' change to the vacuum level. A line also depends on its structure: bonds 0.02 Å shorter moved one molecule's Hf 4f by 0.22 eV.", "substrate": {"about": "Its own lines are of a hole in a supercell of 64 atoms of the bulk crystal, at the slab's calculated lattice. The scales' crystals have lattices of their own, so even a pure metal's line can differ a little from the one that sets its scale.", "binding_energy_eV": {"Cu 2p3/2": {"r²SCAN": 932.8, "RPBE": 932.81, "PBEsol": 932.81}}, "clean_face's_work_function_eV": {"r²SCAN": 4.85, "RPBE": 4.61, "PBEsol": 4.92}, "work_function_with_the_species_in_r²SCAN_eV": 4.16}, "lines": [{"line": "S 2p3/2", "atom": "S1", "which_is": "S in H2S, bonded to 2 H, and to Cu of the surface", "atoms_like_it_with_itself": 1, "bond_lengths_ang": {"H": [1.35, 1.35], "surface Cu": [2.36]}, "height_over_the_clean_face's_outermost_heavy_atom_ang": 2.5, "binding_energy_eV": {"r²SCAN": 164.03, "RPBE": 163.98, "PBEsol": 163.92}, "shifts": [{"from": "free H2S's S bonded to 2 H", "eV": {"r²SCAN": -1.32, "RPBE": -1.61, "PBEsol": -1.36}, "initial-state_part_in_r²SCAN_eV": 2.04, "final-state_part_in_r²SCAN_eV": -3.36}], "in_r²SCAN": {"bader_charge_without_and_with_the_hole_e": [0.07, -0.15], "species'_gain_of_bader_electrons_with_the_hole": 0.65, "correction_for_the_hole's_images_already_included_eV": -0.02}}, {"line": "Cu 2p3/2", "atom": "Cu2", "which_is": "surface Cu bonded to 9 Cu, and to S of the species", "atoms_like_it_with_itself": 1, "bond_lengths_ang": {"Cu": "2.54 to 2.58", "species S": [2.36]}, "height_over_the_clean_face's_outermost_heavy_atom_ang": 0.1, "binding_energy_eV": {"r²SCAN": 932.79, "RPBE": 932.79, "PBEsol": 932.79}, "shifts": [{"from": "the substrate's own line", "eV": {"r²SCAN": -0.02, "RPBE": -0.02, "PBEsol": -0.02}, "initial-state_part_in_r²SCAN_eV": 0.02, "final-state_part_in_r²SCAN_eV": -0.04}], "in_r²SCAN": {"bader_charge_without_and_with_the_hole_e": [0.08, 0.59], "correction_for_the_hole's_images_already_included_eV": 0.0}}], "agreement_of_the_functionals": {"shifts_whose_sign_they_agree_on": 1, "shifts_whose_sign_they_disagree_on": 0, "other_shifts_within_0.1_eV_of_zero_in_one_or_more": 1, "their_mean_span": "0.15 eV, or 22% of the shifts' mean size"}, "clean_face's_top_atoms'_binding_energies_in_r²SCAN_eV": ["Cu bonded to 9 Cu, 0.0 Å deep: 932.48", "Cu bonded to 12 Cu, 2.0 Å deep: 932.77"], "structure": {"about": "In Å, with z along the outward normal. The atoms with lines are numbered, and the rest of the species and the slab's nearest atoms follow.", "cell_ang": [[10.07, 0.0, 0.0], [-5.035, 8.721, 0.0], [0.0, 0.0, 19.0]], "atoms": ["S1 0.00 0.00 0.00", "Cu2 0.00 -0.01 -2.36", "H 1.24 -0.44 0.30", "H 0.33 1.28 0.28", "Cu 1.27 -2.21 -2.50", "Cu 2.54 -0.02 -2.51", "Cu 1.27 2.19 -2.51", "Cu -1.27 -2.21 -2.50", "Cu -2.54 -0.01 -2.50", "Cu -1.27 2.19 -2.50", "Cu -1.23 0.70 -4.49", "Cu 0.01 -1.45 -4.49", "Cu 1.26 0.70 -4.49"]}, "run_times": ["the ground state of a slab in VASP, in PBEsol and then RPBE and then r²SCAN (67 atoms): 1,510 s on 16 vCPUs (AMD EPYC).", "a core hole of a slab in VASP, in PBEsol and then RPBE and then r²SCAN, 2 runs (67 atoms): 1,945 to 2,023 s each on 16 vCPUs (AMD EPYC)."]}